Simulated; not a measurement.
{"reaction": "[Fe(C₂H₅O₇P₂)(H₂O)₄]⁻ ⇌ [Fe(C₂H₄O₇P₂)(H₂O)₄]²⁻ + H⁺", "what": "Loss of a proton from Fe(II) with 1 × 1-hydroxyethane-1,1-diphosphonate, at a net charge of −1", "ligand": {"name": "1-hydroxyethane-1,1-diphosphonate", "as_a_neutral_molecule": "C₂H₈O₇P₂", "SMILES_without_its_movable_protons,_and_with_its_donors_numbered": "[O-:1]P([O-:2])(=[O:3])C(C)([O-:7])P([O-:4])([O-:5])=[O:6]"}, "about": "An equilibrium in water at 25 °C and infinite dilution, of the sort that decides what wet etches, cleans and polishes dissolve and keep in solution. A complex here has one central atom, and is given in its lowest form found, with whatever number of bound waters that has. Ions and ligands are crossed to fill series, so many of these species would really precipitate, polymerise or react further, or form too slowly to be seen, and none of that is considered.", "series": ["Loss of a proton from M(II) with 1 × 1-hydroxyethane-1,1-diphosphonate, at a net charge of −1", "Loss of a proton from Fe(II) with 1 × L, at a net charge of −1", "Loss of a proton from Fe(II) with n × 1-hydroxyethane-1,1-diphosphonate, at a net charge of +1 − 2n", "Loss of a proton from Fe(II) with 1 × 1-hydroxyethane-1,1-diphosphonate, at a net charge of q"], "method": {"solvent": "There are two models of the water, both inside a continuum. The fuller one gives each solute 12 explicit outer waters, beyond any that are bound to its centre. The other has no outer waters. The continuum has no hydrogen bonds, and hydrates small or highly charged ions too weakly, so without outer waters a reaction that neutralises charge is often too favourable by many powers of ten.", "structures": "The learned potential OrbMol-v2, with a cheap continuum and corrections from DFT, searched the number of bound waters, the donors, the protons' places, the shape and the conformation. The lowest forms were then relaxed in B3LYP-D4 by PySCF, in C-PCM water with SMD's radii, with def2-SVP on H to F, def2-TZVP on heavier atoms (less the main groups' f functions), and diffuse functions on N, chalcogens and halogens. They were ranked by their free energy in ωB97M-V, the main method, less 8 kJ/mol for each bound water, which is our estimate of its gain from outer waters. The lowest was given outer waters, as were any close second and any likely form with one or two more bound waters, which may last only among outer ones. The lowest of those was then taken, by that method and the potential's vibrations, or by DFT's own where those were in doubt. It's used in every method. The model with no outer waters uses the form from which that cluster was begun, which needn't be its own lowest. Except under its clusters, a species is described below as it is with no outer waters.", "outer_waters": "The learned potential searched about 250 arrangements of the outer waters on that form, and B3LYP-D4 relaxed the whole of the likeliest cluster in which the solute keeps its protons and ligands. Its vibrations are from one-sided differences of DFT's forces, less the potential's estimate of their anharmonic error. A solute X has the chemical potential of X(H₂O)₁₂, less that of (H₂O)₁₂ at a twelfth of the liquid's concentration. One minimum so stands for the liquid's many arrangements. Bound waters may come off as it relaxes, which leaves more than 12 outer ones, and those further ones are subtracted at water's own chemical potential. The solute's conformation isn't searched again among the waters, so it may keep an inner hydrogen bond that they would really open. A free ligand, or an ion with only water's ligands, usually has the mean of two or three independent searches. Any CCSD(T) value with outer waters is ωB97M-V's, plus what CCSD(T) changes in the reaction without them, in which each proton is for this counted as H₃O⁺ less H₂O. There is none if a species has another form among the waters.", "free_energies": "All methods share the terms for nuclear motion: a rigid rotor with B3LYP-D4's unscaled harmonic vibrations, from differences of its forces, with Grimme's free-rotor entropy for modes under about 100 cm⁻¹. Small imaginary wavenumbers, which waters' nearly free turns often give, count as real. The terms include the spin's multiplicity and the symmetry number, which for a complex and its clusters is that of its donors on the nearest ideal polyhedron, halved if it's chiral and its ligand isn't. A linear complex has the whole molecule's, if that is larger. Other forms, conformers and orbital degeneracy aren't counted. Solutes are at 1 mol/L, and water is the pure liquid.", "stand_ins": "So it searched again, with a closed-shell element standing in for the centre, for the forms and outer waters of [Fe(C₂H₅O₇P₂)(H₂O)₄]⁻, and for the forms and outer waters of [Fe(C₂H₄O₇P₂)(H₂O)₄]²⁻. DFT relaxed both results with the real element, and the second was taken if it was clearly lower or a new form.", "energies": "Final energies are single points by PySCF, in the def2-TZVPD basis with density fitting, in SMD's continuum of water at 25 °C, with SMD18's radii for Br and I and at least 2 Å for each metal. Elements past Kr have def2's scalar-relativistic core potentials, and there is no other relativity, no spin–orbit coupling and no counterpoise correction. The second continuum is C-PCM, with 1.2 times the van der Waals radii (1.32 Å for H, and at least 2.4 Å for metals) and no surface tensions. The values in a vacuum are on the same structures. There most ions with two or more negative charges don't bind their last electrons, which only the basis holds in. Open shells are unrestricted. Several fillings of the centre's open shell were tried where its levels lie close.", "water": "With outer waters, a water molecule's chemical potential is the step from (H₂O)₁₂ to (H₂O)₁₃, by the means of about 16 searches of each. Without them, it's that of one molecule in the continuum, at 55.34 mol/L.", "protons": "With outer waters, the proton's chemical potential is calculated, as the step from (H₂O)₁₂ to H⁺(H₂O)₁₂. Without them it isn't calculated: its hydration free energy is −1112.5 kJ/mol, which Tissandier and colleagues derived from measurements (as given by Kelly, Cramer and Truhlar, J. Phys. Chem. B 111, 408).", "properties": "Charges, spins and Wiberg's bond orders are of ωB97M-V's orbitals in SMD, in intrinsic atomic orbitals that are built on the free atoms' Hartree–Fock orbitals. The frontier levels are that calculation's too, where the lowest empty one is often a diffuse state, and the dipole is about the centre of mass.", "tests": "Of 464 species that were searched again with twice the starts, 13 came out over 14 kJ/mol lower with outer waters, which is 2.5 powers of ten in a constant, and 13 as much higher. The largest fall was 25 kJ/mol. Of 925 searches of outer waters on ions that had several, 1 ended over 25 kJ/mol above their middle one, or the lower of two. Such a stray is left out, but wouldn't be noticed in a complex with a ligand, which nearly always has only one. In 189 reactions with no outer waters, ωB97M-V/def2-QZVPPD was 2.9 kJ/mol from the main method on average (4.2% of their free energies' mean size). In 189 reactions with no outer waters, ωB97M-V by Psi4 was 0.9 kJ/mol from the main method on average (1.3% of their free energies' mean size).", "runs": "The runs below include those on rival forms, whose warnings needn't apply to the forms that are used."}, "results": [{"model": "with 12 outer waters", "equation": "[Fe(C₂H₅O₇P₂)(H₂O)₄]⁻ ⇌ [Fe(C₂H₄O₇P₂)(H₂O)₄]²⁻ + H⁺", "known_error": "Against 183 pKa values of complexes and oxoacids that were measured, or follow from measured constants, ωB97M-V's values with 12 outer waters were 1.6 powers of ten off on average (26% of their mean size), with a mean error of −0.3. The other methods' average misses were: PBE0-D3(BJ) 2.2, r²SCAN-D4 2.6, CCSD(T) 2.1 (on 81). Between like-charged cases that differ only in the ion or the ligand, the 1548 changes were off by 55% of their measured mean size, and 90% of the 1221 of a power of ten or more had the right sign. Within one oxidation state, the 563 changes were off by 80% of their measured mean size, and 85% of the 362 of a power of ten or more had the right sign. The check of ωB97M-V, whose marks were 2 powers of ten, 50% and 85%, was missed. For the 29 with this case's charges, the mean error was +0.0, with a standard deviation of 1.6. For the 4 with this ligand, the mean error was +0.4. Too few have this ion to give an error for those.", "scatter": "Independent searches of one solute's outer waters scatter by about 6 kJ/mol, which here is a standard deviation of about 1.4 in the value.", "pKa": {"ωB97M-V": 5.7, "PBE0-D3(BJ)": 4.5, "r²SCAN-D4": 4.3}, "agreement": "The 3 methods agree in sign, and span 1.4, or 25% of ωB97M-V's value. They share the structures and the model of the water, whose errors aren't in that spread."}, {"model": "with no outer waters", "equation": "[Fe(C₂H₅O₇P₂)(H₂O)₄]⁻ ⇌ [Fe(C₂H₄O₇P₂)(H₂O)₄]²⁻ + H⁺", "known_error": "Against 184 pKa values of complexes and oxoacids that were measured, or follow from measured constants, ωB97M-V's values with no outer waters were 3.7 powers of ten off on average (61% of their mean size), with a mean error of −1.6. The other methods' average misses were: PBE0-D3(BJ) 3.7, r²SCAN-D4 3.6, LC-ωPBE-D3(BJ) 3.8, CCSD(T) 4.3 (on 98). Between like-charged cases that differ only in the ion or the ligand, the 1583 changes were off by 91% of their measured mean size, and 87% of the 1256 of a power of ten or more had the right sign. Within one oxidation state, the 564 changes were off by 118% of their measured mean size, and 85% of the 363 of a power of ten or more had the right sign. The check of ωB97M-V, whose marks were 2 powers of ten, 50% and 85%, was missed. For the 29 with this case's charges, the mean error was +2.8, with a standard deviation of 2.9. For the 4 with this ligand, the mean error was +0.4. Too few have this ion to give an error for those.", "pKa": {"ωB97M-V": 9.0, "PBE0-D3(BJ)": 11.6, "r²SCAN-D4": 10.2, "LC-ωPBE-D3(BJ)": 11.5}, "agreement": "The 4 methods agree in sign, and span 2.6, or 29% of ωB97M-V's value. They share the structures and the model of the water, whose errors aren't in that spread.", "in_another_continuum": {"ωB97M-V in C-PCM": 13.5}}], "free_energy's_parts_kJ_per_mol": {"ωB97M-V energy in a vacuum": 1820.9, "ωB97M-V SMD solvation": -606.9, "the protons' cited hydration": -1112.5, "B3LYP-D4 nuclear motion, with spin and symmetry": -50.3, "total with no outer waters": 51.2, "ωB97M-V change to the model with outer waters": -18.6, "total with 12 outer waters": 32.6}, "species": [{"species": "[Fe(C₂H₅O₇P₂)(H₂O)₄]⁻", "spin": "quintet", "spins_tried": ["quintet"], "ωB97M-V_⟨S²⟩": 6.006, "coordination_number": 6, "shape": "octahedral", "opposite_each_other": ["H₂O and H₂O", "H₂O and phosphoryl O of C₂H₅O₇P₂", "H₂O and phosphoryl O of C₂H₅O₇P₂"], "bonds_to_the_centre": [{"donor": "phosphoryl O of C₂H₅O₇P₂", "B3LYP-D4_lengths_Å": [2.027, 2.169], "ωB97M-V_bond_orders": [0.25, 0.16]}, {"donor": "H₂O", "B3LYP-D4_lengths_Å": [2.179, 2.184, 2.198, 2.229], "ωB97M-V_bond_orders": [0.15, 0.14, 0.15, 0.14]}], "ωB97M-V_charges_e": {"Fe": 1.41, "C₂H₅O₇P₂": -2.54, "H₂O, on average": 0.03}, "ωB97M-V_spin_on_the_centre": 3.78, "the_ligands'_movable_protons_are_on": {"phosphoryl O": 1, "alcohol O": 1}, "most_positive_proton": {"on": "O", "ωB97M-V_charge_e": 0.433, "B3LYP-D4_bond_length_Å": 0.971}, "ωB97M-V_levels_eV": {"highest filled": -8.152, "lowest empty": 0.626}, "ωB97M-V_dipole_D": 21.8, "ωB97M-V_SMD_solvation_energy_kJ_per_mol": -458.3, "B3LYP-D4_zero_point_energy_kJ_per_mol": 510.4, "symmetry_number": 2, "searched": {"relaxations by the learned potential": 616, "constitutions ranked by DFT": 64, "forms that DFT began to relax": 18}, "other_forms": [{"form": "[Fe(C₂H₅O₇P₂)(H₂O)₅]⁻", "spin": "quintet", "shape": "octahedral", "donors": {"phosphoryl O of C₂H₅O₇P₂": 1, "H₂O": 5}, "the_ligands'_movable_protons_are_on": {"alcohol O": 1, "phosphoryl O": 1}, "free_energy_above_it_with_no_outer_waters_kJ_per_mol": {"ωB97M-V": 13.9, "PBE0-D3(BJ)": 10.2, "r²SCAN-D4": 9.9, "LC-ωPBE-D3(BJ)": 14.3}}, {"form": "[Fe(C₂H₅O₇P₂)(H₂O)₃]⁻", "spin": "quintet", "shape": "trigonal bipyramidal", "donors": {"phosphoryl O of C₂H₅O₇P₂": 2, "H₂O": 3}, "the_ligands'_movable_protons_are_on": {"phosphoryl O": 1, "alcohol O": 1}, "free_energy_above_it_with_no_outer_waters_kJ_per_mol": {"ωB97M-V": 18.8, "PBE0-D3(BJ)": 14.5, "r²SCAN-D4": 19.6, "LC-ωPBE-D3(BJ)": 12.3}}], "B3LYP-D4_harmonic_wavenumbers_cm⁻¹": "38 64 67 93 104 110 111 129 134 141 151 155 159 178 200 208 219 232 236 256 260 270 274 285 303 306 310 332 340 344 361 384 404 410 454 457 479 499 502 507 524 532 542 551 573 627 782 820 889 908 946 984 991 1006 1043 1082 1103 1123 1134 1153 1344 1382 1433 1443 1569 1578 1586 1591 2961 3037 3119 3142 3250 3582 3741 3753 3756 3809 3814 3828 3832", "B3LYP-D4_atoms_Å": "Fe 0.000 0.000 0.000; O -0.139 1.443 -1.613; P -1.403 2.285 -1.620; O -1.732 3.001 -0.337; O -1.255 3.436 -2.747; C -2.806 1.255 -2.237; C -4.131 1.990 -2.055; O -2.573 1.063 -3.650; P -2.796 -0.449 -1.435; O -2.000 -0.310 -0.112; O -4.217 -0.901 -1.200; O -2.013 -1.290 -2.457; H -4.358 2.128 -0.989; H -4.097 2.981 -2.533; H -4.945 1.408 -2.511; O 2.115 0.520 0.077; O 0.406 -1.399 1.627; O -0.404 1.590 1.508; O 0.398 -1.548 -1.509; H -1.140 3.072 -3.642; H -2.156 0.181 -3.730; H 2.726 -0.219 0.232; H 2.436 0.955 -0.730; H 0.169 -2.326 1.467; H 0.007 -1.176 2.483; H -0.896 2.255 0.954; H 0.385 2.047 1.836; H -0.502 -1.556 -1.967; H 0.522 -2.439 -1.149", "forms_compared_with_outer_waters": {"about": "Each is from its own search, and as DFT left it. Their free energies are by ωB97M-V and the learned potential's vibrations, and are unsure by about 10 kJ/mol. ", "forms": [{"form": "[Fe(C₂H₅O₇P₂)(H₂O)₄]⁻", "spin": "quintet", "shape": "octahedral", "donors": {"phosphoryl O of C₂H₅O₇P₂": 2, "H₂O": 4}, "the_ligands'_movable_protons_are_on": {"phosphoryl O": 1, "alcohol O": 1}, "free_energy_kJ_per_mol": 0}, {"form": "[Fe(C₂H₅O₇P₂)(H₂O)₅]⁻", "spin": "quintet", "shape": "octahedral", "donors": {"phosphoryl O of C₂H₅O₇P₂": 1, "H₂O": 5}, "the_ligands'_movable_protons_are_on": {"alcohol O": 1, "phosphoryl O": 1}, "free_energy_kJ_per_mol": 8}]}, "its_clusters_with_outer_waters": [{"hydrogen_bonds_given_to_the_outer_waters": 5, "hydrogen_bonds_taken_from_them": 10, "ωB97M-V_charge_on_them_e": -0.28, "B3LYP-D4_bonds_to_the_centre_Å": {"phosphoryl O of C₂H₅O₇P₂": [2.075, 2.189], "H₂O": [2.122, 2.214, 2.219, 2.231]}, "ωB97M-V_chemical_potential_less_that_with_no_outer_waters_kJ_per_mol": -46.0}], "the_first_cluster's_B3LYP-D4_atoms_Å": "Fe 0.000 0.000 0.000; O -0.299 1.235 -1.641; P -1.421 2.272 -1.699; O -1.437 3.219 -0.528; O -1.226 3.104 -3.038; C -3.049 1.400 -1.908; C -4.198 2.372 -1.660; O -3.129 0.942 -3.271; P -3.136 -0.119 -0.819; O -2.156 0.151 0.346; O -4.558 -0.336 -0.335; O -2.645 -1.245 -1.739; H -4.223 2.689 -0.610; H -4.096 3.267 -2.293; H -5.151 1.881 -1.899; O 2.211 0.014 -0.185; O 0.203 -1.448 1.538; O 0.127 1.805 1.276; O -0.068 -1.590 -1.563; H -0.912 2.534 -3.813; H -2.783 0.029 -3.294; H 2.562 -0.865 -0.397; H 2.444 0.578 -0.964; H 0.161 -2.356 1.143; H -0.585 -1.401 2.139; H -0.427 2.460 0.781; H 1.017 2.190 1.311; H -1.057 -1.549 -1.728; H 0.089 -2.466 -1.153; O -3.152 4.613 0.969; H -2.521 4.188 0.333; H -2.616 5.243 1.473; O -0.379 1.572 -5.001; H -1.170 1.267 -5.472; H 0.043 0.754 -4.635; O -2.167 -1.014 2.779; H -1.912 -0.260 3.353; H -2.298 -0.586 1.894; O -1.231 1.474 3.818; H -0.578 1.543 3.094; H -2.044 1.822 3.381; O -0.162 -3.763 0.178; H -1.152 -3.821 0.072; H 0.157 -4.664 0.335; O -3.315 2.111 2.154; H -2.907 1.537 1.469; H -3.274 3.025 1.787; O -4.463 -2.356 1.587; H -4.579 -1.629 0.929; H -3.828 -1.987 2.229; O -5.876 1.129 1.558; H -5.081 1.573 1.922; H -5.477 0.587 0.836; O -2.805 -3.624 -0.305; H -2.765 -2.832 -0.895; H -3.368 -3.311 0.440; O 2.255 1.534 -2.432; H 1.296 1.646 -2.216; H 2.615 2.423 -2.565; O 1.058 -0.568 -3.951; H 0.660 -0.980 -3.152; H 1.701 0.069 -3.583; O -3.481 2.439 -5.564; H -2.903 3.213 -5.493; H -3.332 1.947 -4.726"}, {"species": "[Fe(C₂H₄O₇P₂)(H₂O)₄]²⁻", "spin": "quintet", "spins_tried": ["quintet"], "ωB97M-V_⟨S²⟩": 6.006, "coordination_number": 6, "shape": "octahedral", "opposite_each_other": ["H₂O and H₂O", "H₂O and phosphoryl O of C₂H₄O₇P₂", "H₂O and phosphoryl O of C₂H₄O₇P₂"], "bonds_to_the_centre": [{"donor": "phosphoryl O of C₂H₄O₇P₂", "B3LYP-D4_lengths_Å": [2.012, 2.122], "ωB97M-V_bond_orders": [0.27, 0.19]}, {"donor": "H₂O", "B3LYP-D4_lengths_Å": [2.202, 2.203, 2.216, 2.257], "ωB97M-V_bond_orders": [0.14, 0.14, 0.14, 0.13]}], "ωB97M-V_charges_e": {"Fe": 1.4, "C₂H₄O₇P₂": -3.47, "H₂O, on average": 0.02}, "ωB97M-V_spin_on_the_centre": 3.77, "the_ligands'_movable_protons_are_on": {"alcohol O": 1}, "most_positive_proton": {"on": "O", "ωB97M-V_charge_e": 0.431, "B3LYP-D4_bond_length_Å": 0.971}, "ωB97M-V_levels_eV": {"highest filled": -7.859, "lowest empty": 0.668}, "ωB97M-V_dipole_D": 29.11, "ωB97M-V_SMD_solvation_energy_kJ_per_mol": -1065.2, "B3LYP-D4_zero_point_energy_kJ_per_mol": 477.8, "symmetry_number": 2, "searched": {"relaxations by the learned potential": 1848, "constitutions ranked by DFT": 182, "forms that DFT began to relax": 39}, "other_forms": [{"form": "[Fe(C₂H₅O₇P₂)(OH)(H₂O)₂]²⁻", "spin": "quintet", "shape": "trigonal bipyramidal", "donors": {"phosphoryl O of C₂H₅O₇P₂": 2, "OH": 1, "H₂O": 2}, "the_ligands'_movable_protons_are_on": {"phosphoryl O": 1, "alcohol O": 1}, "free_energy_above_it_with_no_outer_waters_kJ_per_mol": {"ωB97M-V": 7.3, "PBE0-D3(BJ)": 3.5, "r²SCAN-D4": 5.9, "LC-ωPBE-D3(BJ)": 2.1}}, {"form": "[Fe(C₂H₅O₇P₂)(OH)(H₂O)]²⁻", "spin": "quintet", "shape": "tetrahedral", "donors": {"phosphoryl O of C₂H₅O₇P₂": 2, "OH": 1, "H₂O": 1}, "the_ligands'_movable_protons_are_on": {"alcohol O": 1, "phosphoryl O": 1}, "free_energy_above_it_with_no_outer_waters_kJ_per_mol": {"ωB97M-V": 5.5, "PBE0-D3(BJ)": -4.1, "r²SCAN-D4": 3.7, "LC-ωPBE-D3(BJ)": -7.9}}], "B3LYP-D4_harmonic_wavenumbers_cm⁻¹": "33 56 59 78 84 102 109 111 121 144 152 156 187 198 202 226 232 240 251 257 259 267 273 289 292 310 314 336 340 373 401 414 423 449 465 468 478 484 512 519 542 549 556 564 629 786 893 919 957 982 996 1008 1012 1072 1084 1095 1105 1130 1345 1375 1432 1441 1569 1570 1584 1602 2882 2889 3031 3109 3136 3572 3750 3758 3810 3813 3827 3837", "B3LYP-D4_atoms_Å": "Fe 0.000 0.000 0.000; O 0.166 0.222 -1.993; P 0.179 -1.009 -2.951; O 0.123 -0.572 -4.403; O -0.933 -1.993 -2.557; C 1.816 -1.867 -2.693; C 1.790 -3.233 -3.378; O 2.836 -1.064 -3.343; P 2.322 -1.990 -0.883; O 1.053 -1.842 -0.019; O 3.249 -0.765 -0.714; O 3.025 -3.313 -0.647; H 2.787 -3.697 -3.339; H 1.076 -3.908 -2.887; H 1.495 -3.131 -4.435; O -1.153 1.853 0.295; O 1.867 1.140 0.359; O -0.204 -0.306 2.172; O -1.920 -1.145 -0.310; H 3.270 -0.568 -2.619; H -0.732 2.557 0.814; H -2.048 1.765 0.657; H 2.514 0.454 -0.012; H 2.091 1.245 1.295; H -1.107 -0.252 2.524; H 0.121 -1.183 2.432; H -1.983 -1.881 0.317; H -1.632 -1.565 -1.187", "its_clusters_with_outer_waters": [{"hydrogen_bonds_given_to_the_outer_waters": 5, "hydrogen_bonds_taken_from_them": 12, "ωB97M-V_charge_on_them_e": -0.54, "B3LYP-D4_bonds_to_the_centre_Å": {"phosphoryl O of C₂H₄O₇P₂": [2.023, 2.142], "H₂O": [2.134, 2.237, 2.253, 2.272]}, "ωB97M-V_chemical_potential_less_that_with_no_outer_waters_kJ_per_mol": -71.6}], "the_first_cluster's_B3LYP-D4_atoms_Å": "Fe 0.000 0.000 0.000; O 0.201 0.092 -2.130; P 0.086 -1.178 -2.998; O 0.070 -0.833 -4.486; O -1.108 -2.041 -2.578; C 1.637 -2.146 -2.679; C 1.652 -3.438 -3.496; O 2.740 -1.315 -3.121; P 1.913 -2.469 -0.846; O 0.738 -1.883 -0.034; O 3.207 -1.701 -0.554; O 1.979 -3.973 -0.592; H 2.586 -3.992 -3.320; H 0.809 -4.088 -3.232; H 1.586 -3.200 -4.568; O -0.757 1.994 0.068; O 2.093 0.765 0.196; O -0.247 -0.108 2.256; O -2.026 -0.928 -0.333; H 3.297 -1.165 -2.328; H -0.499 2.444 -0.772; H -1.748 1.956 0.058; H 2.623 0.000 -0.133; H 2.313 0.800 1.156; H -1.074 0.261 2.604; H -0.239 -1.060 2.520; H -2.205 -1.711 0.245; H -1.824 -1.338 -1.222; O 2.999 1.110 -4.527; H 2.114 1.397 -4.838; H 2.822 0.271 -4.050; O -2.345 -3.348 0.969; H -1.616 -3.271 1.623; H -1.908 -3.798 0.206; O 0.312 1.726 -5.263; H 0.115 2.240 -4.457; H 0.161 0.782 -4.983; O -0.994 -2.628 -6.189; H -0.602 -1.979 -5.545; H -1.264 -3.377 -5.637; O 2.334 -4.398 2.109; H 2.215 -4.344 1.126; H 2.796 -5.232 2.276; O 0.124 2.685 -2.485; H 0.230 1.691 -2.450; H 1.023 3.039 -2.409; O 0.004 -2.813 2.340; H 0.689 -3.432 2.656; H 0.323 -2.574 1.428; O -3.402 1.386 0.040; H -3.071 0.477 -0.165; H -3.893 1.664 -0.748; O 2.461 0.423 2.929; H 2.864 -0.462 2.747; H 1.496 0.267 2.913; O -0.951 -4.391 -1.210; H -0.017 -4.431 -0.925; H -0.994 -3.560 -1.752; O 3.707 -1.918 2.152; H 3.275 -2.785 2.305; H 3.609 -1.796 1.176; O 4.397 -5.153 -0.985; H 3.519 -4.712 -0.859; H 5.041 -4.442 -0.859"}], "run_times": ["a search by a learned potential (OrbMol-v2, with a cheap continuum), with single points and forces by B3LYP-D4 in C-PCM water in PySCF, 3 runs (28 to 32 atoms): 1,323 to 2,222 s each on 16 vCPUs (AMD EPYC).", "relaxation of the likeliest forms by B3LYP-D4 in C-PCM water, in PySCF, 8 runs (22 to 32 atoms): 649 to 3,862 s each on 16 vCPUs (AMD EPYC, Intel Xeon).", "a search by a learned potential (OrbMol-v2, with a cheap continuum and a closed-shell stand-in for the centre), with single points and forces by B3LYP-D4 in C-PCM water in PySCF, 3 runs (25 to 32 atoms): 1,727 to 3,089 s each on 16 vCPUs (AMD EPYC).", "a search by a learned potential (OrbMol-v2, with a cheap continuum), with single points by B3LYP-D4 in C-PCM water in PySCF (3 atoms): 18 s on 8 vCPUs (AMD EPYC).", "relaxation of the likeliest forms by B3LYP-D4 in C-PCM water, in PySCF (3 atoms): 17 s on 4 vCPUs (AMD EPYC).", "vibrations by B3LYP-D4 in C-PCM water, in PySCF (3 atoms): 5 s on 4 vCPUs (AMD EPYC).", "def2-TZVPD single points in PySCF, in four functionals in SMD water, and in ωB97M-V also in C-PCM and a vacuum, 3 runs (3 to 19 atoms): 11 to 1,565 s each on 4 vCPUs (AMD EPYC, Intel Xeon).", "def2-TZVPD single points in PySCF, in four functionals in SMD water, and in ωB97M-V also in C-PCM and a vacuum, 16 runs (22 to 32 atoms): 785 to 2,277 s each on 8 vCPUs (AMD EPYC, Intel Xeon).", "vibrations by B3LYP-D4 in C-PCM water, in PySCF, 6 runs (25 to 32 atoms): 924 to 2,522 s each on 32 vCPUs (AMD EPYC, Intel Xeon).", "a search of outer waters by a learned potential (OrbMol-v2, with a cheap continuum), 3 runs (64 to 68 atoms): 1,395 to 1,684 s each on 32 vCPUs (AMD EPYC, Intel Xeon).", "relaxation with outer waters by B3LYP-D4 in C-PCM water, in PySCF, 6 runs (64 to 68 atoms): 2,898 to 4,928 s each on 32 vCPUs (AMD EPYC, Intel Xeon).", "a search of outer waters by a learned potential (OrbMol-v2, with a cheap continuum), with a closed-shell stand-in for the centre, 3 runs (64 to 68 atoms): 2,038 to 2,196 s each on 32 vCPUs (AMD EPYC).", "def2-TZVPD single points in PySCF, in three functionals in SMD water, 3 runs (64 to 68 atoms): 1,539 to 1,793 s each on 60 vCPUs (AMD EPYC, Intel Xeon).", "vibrations with outer waters by B3LYP-D4 in C-PCM water, in PySCF, 14 runs (64 to 65 atoms): 2,511 to 4,532 s each on 32 vCPUs (AMD EPYC, Intel Xeon).", "a search by a learned potential (OrbMol-v2, with a cheap continuum), with single points by B3LYP-D4 in C-PCM water in PySCF (28 atoms): 877 s on 16 vCPUs (Intel Xeon).", "a search by a learned potential (OrbMol-v2, with a cheap continuum and a closed-shell stand-in for the centre), with single points by B3LYP-D4 in C-PCM water in PySCF (25 atoms): 905 s on 16 vCPUs (AMD EPYC).", "vibrations by B3LYP-D4 in C-PCM water, in PySCF (22 atoms): 1,509 s on 16 vCPUs (AMD EPYC)."]}